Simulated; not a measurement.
{"formula": "PtAl", "space_group": "P2_13", "property": "relaxed structure and ground state", "method": {"name": "vdW-DF2", "program": "VASP 6.6.1", "in_general": "The crystal is relaxed with density functional theory in VASP, a plane-wave PAW code, using vdW-DF2, a nonlocal van der Waals functional, with spin. DFT starts from a learned potential's guess (PET-MAD or PET-OMat) where that lies near the starting structure, and from the starting structure too where the guess goes far. A few collinear magnetic orders are tried wherever a moment survives, and the relaxation keeps the starting symmetry unless such an order lowers it. All this is at 0 K, for perfectly ordered crystals, without zero-point energy, spin–orbit coupling or a Hubbard U. VASP gives the energies, forces and stresses, and our own optimiser moves the atoms and the cell, with the stress corrected for the finite cutoff."}, "values": {"volume_Å3_per_atom": 15.96, "density_g_per_cm3": 11.55, "formation_energy_eV_per_atom": -0.991, "band_gap_eV": 0.0, "magnetic_order": "none"}, "structure": {"cell": {"a": 5.036}, "sites": [["Pt", "4a", 0.0881, 0.0881, 0.0881], ["Al", "4a", 0.4077, 0.4077, 0.4077]], "relaxed_in": "vdW-DF2", "starting_structure": "a calculated one from the Materials Project", "before_relaxation": {"space_group": "P2_13", "cell": {"a": 4.879}, "sites": [["Pt", "4a", 0.0949, 0.0949, 0.0949], ["Al", "4a", 0.406, 0.406, 0.406]]}}, "notes_on_the_results": {"notes": ["Relaxed PtAl: space group P2_13, 8 atoms in the primitive cell, 15.96 Å³ per atom, 11.55 g/cm³", "Neighbours: Pt has 7 Al (3 at 2.66, 3 at 2.70 and 1 at 2.79 Å) and 6 Pt at 3.13 Å. Al has 7 Pt (3 at 2.66, 3 at 2.70 and 1 at 2.79 Å) and 6 Al at 3.12 Å.", "Formation energy: −0.991 eV per atom, from fcc Pt (space group Fm-3m) and fcc Al (space group Fm-3m).", "Magnetism: no moments. No lower state came from starting with parallel spins.", "Band gap (vdW-DF2): none, so it is a metal. Its electrons could fill whole bands, but these overlap the next by at least 1.33 eV. The density of states at the Fermi level, averaged over about 0.1 eV, is 0.25 per eV per atom."]}, "run_times": {"this_calculation": ["VASP, vdW-DF2 single point, 4 runs (8 atoms): from 22 s (250 k-points, light settings) to 59 s (250 k-points, spin-polarised, light settings) on 16 vCPUs, summing to 2.3 min.", "The learned potential PET-OMat, finite-difference Hessian to precondition DFT's relaxation (8 atoms): 11 s on 4 vCPUs (AMD EPYC).", "VASP, vdW-DF2 relaxation (8 atoms, 250 k-points, 4 steps): 1.9 min on 16 vCPUs (Intel Xeon).", "VASP, vdW-DF2 single point with band energies (8 atoms, 432 k-points, bands at 60 k-points): 58 s on 16 vCPUs (Intel Xeon).", "Together these used 83 vCPU-minutes."]}}